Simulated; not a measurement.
{"formula": "YSc3Mg4", "space_group": "P4/mmm", "property": "magnetic ground state among collinear orders", "method": {"name": "r²SCAN", "program": "dft", "known_error": "On metals with no moment on V to Ni or in an f shell in our tests, it told rightly whether a magnet has a net moment or is an antiferromagnet in 4 of 7, gave moments to 7 of 18 that have no magnetic order, and made weak magnets' moments several times too large. Its competing phases and elements may have used any of our builds. Put on one zero, their energies agreed within 0.13 meV per atom in nine of ten, but about one magnetic run in fifty ended in another state."}, "notes": ["The moments are spins alone, and a site's is that within a sphere whose radius is about 0.4 of its atom's shortest bond.", "A label such as Sc1 counts that element's sites, in the structure's order."], "caution": "Some of these results are doubtful; see the notes after them.", "structure": {"cell": {"a": 5.148, "c": 7.361}, "sites": [["Y", "1a", 0, 0, 0], ["Sc", "1b", 0, 0, 0.5], ["Sc", "1c", 0.5, 0.5, 0], ["Sc", "1d", 0.5, 0.5, 0.5], ["Mg", "4i", 0, 0.5, 0.2609]], "relaxed_in": "r²SCAN", "starting_structure": "a calculated one from the Alexandria database"}, "values": {"magnetic_order": "ferrimagnetic", "kind_of_order_is_decided_in_this_method": false, "net_moment_μB_per_formula_unit": 0.44, "magnetisation_T": 0.026, "site_moments_μB": {"Y": -0.07, "Sc1": 0.23, "Sc2": -0.15, "Sc3": 0.24}, "spin_polarisation_at_fermi_level_percent": -7, "list_of_orders": [{"order": "spins opposed in all of the Sc1–Sc1 pairs at 5.15 Å (0.3 μB on only half of the Sc)", "energy_meV_per_magnetic_atom": -0.4}, {"order": "parallel spins on Sc1 and Sc3 with Sc2 opposed", "energy_meV_per_magnetic_atom": 0}, {"order": "spins opposed in half of the Sc1–Sc3 pairs at 3.64 Å and all of the Sc1–Sc1 pairs at 5.15 Å (0.2 μB on only half of the Sc)", "energy_meV_per_magnetic_atom": 0.6}]}, "ground_state": {"method": "r²SCAN", "program": "dft", "energy_above_hull_meV_per_atom": 12}, "notes_on_the_results": {"notes": ["By their coarse meshes of k-points, the list's energies can be several meV off.", "The polarisation is averaged over about 0.1 eV, and is negative since it favours the minority spin.", "The magnetic order is undecided, since the lowest states are too close to rank with confidence. One of them has opposed spins and no net moment, and the values are for another. Spins are parallel out to 3.64 Å, and opposed in all of the Sc2–Sc3 pairs at 3.68 Å and in none of the Sc1–Sc1 pairs at 5.15 Å. DFT often gives a metal weak moments that the real one lacks, so this one's may not be real.", "This is the lowest state found from nine collinear starts. The list's distances and energies, per Sc, are from rougher runs with fewer k-points, on the structure relaxed from parallel spins. With the full k-points, and relaxed only where that promised a gain, the best other state whose large spins aren't parallel lies 1.9 meV per Sc higher. The list leaves out the state without moments, which lies at +1.2."]}}